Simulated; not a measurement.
{"material": "Re₃B on GaN(0001)", "family": "contacts to nitride semiconductors", "design": {"semiconductor": "GaN", "face": "(0001)", "contact": "Re3B"}, "name": "Re₃B on GaN(0001)", "semiconductor": "GaN", "semiconductor_face": "(0001)", "contact": "Re3B", "contact_structure": "relaxed from COD 1511311", "contact_space_group": "Cmcm", "spin": "none, so any magnetic order is left out", "terminating_element": null, "segregated_element": null, "method": "Periodic cells of alternating semiconductor and contact, each with two interfaces and its own orientation of the contact, which takes the strain. The learned potential PET-MAD chose each cell's endings and arrangement. Our DFT code then relaxed all but the semiconductor's middle in r²SCAN (PAW, 480 eV). A barrier joins r²SCAN's Fermi level to the bulk's HSE06 band edges through the electrostatic potential in that middle, with spin–orbit coupling in the valence edge. It is the named face's, and the interface energy is the mean of that face's and the opposite one's. The interface energy is against the bulk semiconductor and the strained contact, whose strain energy is the learned potential's, at the chemical potentials given, which are in the middle of any range that is left free, and against the pure element for any added atoms. That with no reservoir has each cell at the potentials that favour it least, of those that the two crystals allow. A relaxation has settled once its forces are under 0.12 eV/Å and the next step promises under 0.03 eV, or once they are under 0.35 eV/Å and two steps have gained under 0.03 eV.", "check_against_measurements": {"summary": "This method failed its comparison with measurements on such contacts. Against published electron barriers of 13 contacts on GaN and AlN, it was 1.16 eV off (root mean square), though studies of n-type and p-type layers differ by more than that among themselves. Within one study, the difference between two contacts was 1.00 eV off, which is worse than the 0.42 eV of predicting none. AlGaN₂, BN, most compounds and interface energies are unchecked. That comparison came before the search was made to favour stoichiometric faces, and a rerun of most of its cases was still worse than predicting none. The calculated gaps of GaN and AlN are 3.15 and 5.61 eV, against a measured 3.43 (Liu et al., MRS Proceedings) and 6.02 (Physical Review B 82, 075208, 2010). So these values are this method's, and aren't known to be a real contact's.", "properties": {}}, "notes": ["on this polar face the barrier is rough, as the potential's slope in the semiconductor's middle is followed in a straight line to the face", "every interface is clean and at 0 K; the search lets the outer 3 to 4 Å of each crystal mix, which for a reactive metal can take up most or all of the contact, as that may be only 11 Å thick", "the search is short and can miss the lowest arrangement, and the barriers have no image lowering or band bending", "the k-mesh is shifted to leave out the zone's centre, so states at a band's very edge aren't sampled; a negative barrier means that the Fermi level lies in the band, and its size is rough", "VASP supplied the band edges' small steps from the k-mesh to the true extrema, and the spin–orbit shift", "in choosing the cells, any more or less N than a stoichiometric face has was priced at whichever end of the semiconductor's range of chemical potentials favours it least", "the search could add or remove outer atoms, so the element that meets the contact needn't be the one that usually ends this face"], "caution": "Some of these results are doubtful; see the notes after them.", "electron_barrier_eV": 0.96, "hole_barrier_eV": 2.19, "hse06_band_gap_eV": 3.15, "interface_energy_J_per_m2": 2.87, "interface_energy_with_no_reservoir_J_per_m2": 3.08, "values_are": "means over the cells", "cells_without_a_result": 0, "barrier_standard_error_eV": 0.37, "barrier_standard_error_is": "from these cells' scatter", "chemical_potentials_against_the_elements_eV": {"Ga": -0.65, "N": -0.65, "Re": -0.15, "B": -0.45}, "cells": [{"contact_face": "(001)", "contact_strains_percent": [0.0, -2.5], "area_angstrom2": 52.8, "formula": "B16Ga54N54Re44", "electron_barrier_eV": 1.23, "hole_barrier_eV": 1.92, "interface_energy_J_per_m2": 2.84, "rough_electron_barrier_at_the_opposite_face_eV": 0.89, "k_mesh": [4, 4, 1], "largest_force_eV_per_angstrom": 0.094, "relaxation_settled": true, "thickest_mixed_layer_angstrom": 0.0, "contact_atoms": 60, "contact_atoms_over_3.6_angstrom_from_the_semiconductors": 39, "structure_from_the_learned_potential": {"lattice_angstrom": [[-6.377, 0.0, 0.0], [1.594, -8.284, 0.0], [0.045, 2.791, 37.736]], "species": ["Re", "Re", "Re", "Re", "Re", "Re", "Re", "Re", "B", "B", "Re", "Re", "Re", "Re", "B", "B", "N", "N", "N", "N", "N", "N", "Ga", "Ga", "Ga", "Ga", "Ga", "Ga", "N", "N", "N", "N", "N", "N", "Ga", "Ga", "Ga", "Ga", "Ga", "Ga", "N", "N", "N", "N", "N", "N", "Ga", "Ga", "Ga", "Ga", "Ga", "Ga", "N", "N", "N", "N", "N", "N", "Ga", "Ga", "Ga", "Ga", "Ga", "Ga", "N", "N", "N", "N", "N", "N", "Ga", "Ga", "Ga", "Ga", "Ga", "Ga", "N", "N", "N", "N", "N", "N", "Ga", "Ga", "Ga", "Ga", "Ga", "Ga", "N", "N", "N", "N", "N", "N", "Ga", "Ga", "Ga", "Ga", "Ga", "Ga", "N", "N", "Ga", "Ga", "N", "Ga", "N", "N", "Ga", "N", "Ga", "Ga", "N", "Ga", "N", "N", "Ga", "Ga", "N", "N", "Ga", "N", "Ga", "Ga", "Re", "Re", "Re", "Re", "Re", "Re", "Re", "Re", "B", "B", "B", "B", "Re", "Re", "Re", "Re", "Re", "Re", "Re", "Re", "B", "B", "B", "B", "Re", "Re", "Re", "Re", "Re", "Re", "Re", "Re", "Re", "Re", "Re", "Re", "B", "B", "B", "B", "Re", "Re", "Re", "Re"], "cartesian_positions_angstrom": [[-1.742, -1.071, -15.06], [-2.233, -7.285, -15.003], [-4.36, -5.209, -15.005], [0.18, -3.146, -15.05], [-3.575, -2.512, -14.014], [-1.903, -4.551, -13.988], [0.513, -7.158, -13.824], [-5.555, -0.815, -13.768], [-1.381, -6.453, -13.09], [-4.066, -4.28, -13.002], [-3.531, -6.396, -12.746], [-1.101, -2.417, -12.761], [-3.089, -0.289, -12.724], [0.284, -4.93, -12.672], [-5.017, -2.901, -12.206], [-0.165, 0.028, -12.084], [-3.194, -5.636, -10.745], [-4.783, -2.726, -10.713], [-1.549, -2.74, -10.731], [0.034, -5.422, -10.704], [-3.166, -0.046, -10.698], [1.53, -8.266, -10.618], [-3.154, -3.732, -10.181], [-1.563, -6.445, -10.127], [-4.786, -0.903, -10.051], [-4.799, -6.402, -9.999], [-0.0, -3.627, -9.976], [-1.631, -0.964, -9.98], [-3.177, -3.69, -8.185], [-1.575, -6.442, -8.148], [-4.784, -0.916, -8.113], [-4.787, -6.442, -8.078], [0.005, -3.672, -8.062], [-1.6, -0.926, -8.064], [-3.171, -5.517, -7.483], [-4.754, -2.763, -7.465], [-1.6, -8.266, -7.453], [-0.004, -5.524, -7.442], [-1.61, -2.772, -7.443], [0.001, -0.003, -7.438], [-3.183, -5.52, -5.53], [-4.772, -2.762, -5.52], [-0.0, -5.523, -5.505], [-1.598, -2.764, -5.506], [-3.191, 0.006, -5.512], [0.002, -0.003, -5.503], [-4.777, -6.441, -4.866], [0.005, -3.679, -4.866], [-1.595, -6.439, -4.861], [-3.187, -3.686, -4.859], [-4.779, -0.922, -4.862], [-1.597, -0.919, -4.863], [-4.783, -6.443, -2.917], [0.0, -3.682, -2.917], [-1.594, -6.443, -2.917], [-3.188, -3.682, -2.917], [-4.783, -0.92, -2.917], [-1.594, -0.92, -2.917], [-3.188, -5.522, -2.277], [-4.783, -2.761, -2.277], [0.0, -5.522, -2.277], [-1.594, -2.761, -2.277], [-3.188, 0.0, -2.277], [0.0, 0.0, -2.277], [-3.188, -5.522, -0.32], [-4.783, -2.761, -0.32], [0.0, -5.522, -0.32], [-1.594, -2.761, -0.32], [-3.188, 0.0, -0.32], [0.0, 0.0, -0.32], [-4.783, -6.443, 0.32], [0.0, -3.682, 0.32], [-1.594, -6.443, 0.32], [-3.188, -3.682, 0.32], [-4.783, -0.92, 0.32], [-1.594, -0.92, 0.32], [-4.783, -6.443, 2.277], [0.0, -3.682, 2.277], [-1.594, -6.443, 2.277], [-3.188, -3.682, 2.277], [-4.783, -0.92, 2.277], [-1.594, -0.92, 2.277], [-3.188, -5.522, 2.917], [-4.783, -2.761, 2.917], [0.0, -5.522, 2.917], [-1.594, -2.761, 2.917], [-3.188, 0.0, 2.917], [0.0, 0.0, 2.917], [-3.193, -5.523, 4.879], [-4.784, -2.763, 4.879], [-0.001, -5.524, 4.875], [-1.596, -2.765, 4.877], [-3.193, -0.001, 4.878], [0.001, -0.002, 4.877], [-4.786, -6.446, 5.503], [-0.001, -3.684, 5.502], [-1.595, -6.441, 5.5], [-3.19, -3.682, 5.51], [-4.785, -0.923, 5.508], [-1.595, -0.921, 5.492], [-0.003, -3.686, 7.467], [-1.596, -0.917, 7.448], [-4.795, -8.296, 8.087], [-3.196, -5.533, 8.076], [-4.791, -6.455, 7.473], [-4.794, -2.777, 8.092], [-1.595, -6.436, 7.46], [-3.188, -3.681, 7.481], [-1.584, -8.276, 8.072], [-4.785, -0.93, 7.483], [-1.584, -2.744, 8.092], [-0.002, -5.521, 8.098], [-1.604, -8.25, 10.014], [-3.175, -3.682, 10.629], [-0.02, -5.492, 10.067], [-1.597, -2.704, 10.028], [-4.753, -0.915, 10.617], [-1.665, -6.437, 10.723], [-4.834, -2.802, 10.098], [-3.236, -5.54, 10.043], [-1.697, -0.904, 10.847], [-6.415, -0.024, 10.086], [-0.089, -3.649, 10.864], [-4.804, -6.442, 10.734], [-4.106, -2.36, 12.75], [-2.043, -4.45, 12.86], [0.267, -0.178, 12.707], [-0.073, -6.4, 12.824], [-0.149, -2.638, 13.83], [-4.54, -4.701, 13.923], [-2.156, -0.555, 13.834], [-2.568, -6.774, 13.915], [-2.401, -2.717, 14.068], [-4.41, -0.667, 14.042], [-0.366, -4.786, 14.209], [1.607, -6.879, 14.162], [-2.258, -4.544, 15.451], [-4.249, -2.473, 15.4], [0.133, -0.431, 15.38], [-0.266, -6.645, 15.424], [-4.05, -6.188, 16.288], [-3.674, 0.028, 16.264], [0.34, -4.109, 16.285], [-1.674, -2.038, 16.251], [-1.424, -3.77, 17.636], [0.569, -5.85, 17.657], [-3.423, -1.706, 17.631], [-5.418, 0.354, 17.646], [-1.272, 0.232, 17.675], [0.722, -1.836, 17.687], [-1.671, -5.964, 17.695], [-3.667, -3.894, 17.708], [-4.096, -6.226, 19.054], [-3.707, -0.009, 19.043], [0.272, -4.147, 19.075], [-1.719, -2.084, 19.044], [-2.287, -4.56, 19.986], [-0.278, -6.654, 19.951], [-4.288, -2.511, 20.003], [0.103, -0.464, 19.971], [1.529, -6.979, 21.241], [-4.478, -0.723, 21.268], [-0.501, -4.898, 21.291], [-2.55, -2.822, 21.36], [-0.331, -2.728, 21.418], [-4.636, -4.817, 21.456], [-2.279, -0.645, 21.367], [-2.642, -6.841, 21.401]]}, "structure_relaxed_in_r2scan": {"lattice_angstrom": [[-6.377, 0.0, 0.0], [1.594, -8.284, 0.0], [-0.11, 2.603, 37.767]], "species": ["Re", "Re", "Re", "Re", "Re", "Re", "Re", "Re", "B", "B", "Re", "Re", "Re", "Re", "B", "B", "N", "N", "N", "N", "N", "N", "Ga", "Ga", "Ga", "Ga", "Ga", "Ga", "N", "N", "N", "N", "N", "N", "Ga", "Ga", "Ga", "Ga", "Ga", "Ga", "N", "N", "N", "N", "N", "N", "Ga", "Ga", "Ga", "Ga", "Ga", "Ga", "N", "N", "N", "N", "N", "N", "Ga", "Ga", "Ga", "Ga", "Ga", "Ga", "N", "N", "N", "N", "N", "N", "Ga", "Ga", "Ga", "Ga", "Ga", "Ga", "N", "N", "N", "N", "N", "N", "Ga", "Ga", "Ga", "Ga", "Ga", "Ga", "N", "N", "N", "N", "N", "N", "Ga", "Ga", "Ga", "Ga", "Ga", "Ga", "N", "N", "Ga", "Ga", "N", "Ga", "N", "N", "Ga", "N", "Ga", "Ga", "N", "Ga", "N", "N", "Ga", "Ga", "N", "N", "Ga", "N", "Ga", "Ga", "Re", "Re", "Re", "Re", "Re", "Re", "Re", "Re", "B", "B", "B", "B", "Re", "Re", "Re", "Re", "Re", "Re", "Re", "Re", "B", "B", "B", "B", "Re", "Re", "Re", "Re", "Re", "Re", "Re", "Re", "Re", "Re", "Re", "Re", "B", "B", "B", "B", "Re", "Re", "Re", "Re"], "cartesian_positions_angstrom": [[-1.725, -1.06, -14.999], [-2.218, -7.242, -14.961], [-4.349, -5.173, -15.018], [0.185, -3.123, -15.017], [-3.576, -2.538, -14.052], [-1.847, -4.605, -13.998], [0.525, -7.08, -13.893], [-5.517, -0.799, -13.797], [-1.366, -6.458, -13.011], [-3.98, -4.305, -12.981], [-3.557, -6.401, -12.776], [-1.101, -2.392, -12.775], [-3.071, -0.302, -12.734], [0.299, -4.907, -12.696], [-4.97, -2.859, -12.23], [-0.336, -0.088, -12.122], [-3.218, -5.641, -10.718], [-4.78, -2.73, -10.719], [-1.541, -2.738, -10.705], [0.022, -5.43, -10.686], [-3.182, -0.046, -10.681], [1.494, -8.272, -10.65], [-3.152, -3.731, -10.185], [-1.578, -6.446, -10.125], [-4.814, -0.899, -10.075], [-4.826, -6.415, -10.0], [0.005, -3.636, -9.985], [-1.654, -0.968, -9.97], [-3.18, -3.69, -8.174], [-1.58, -6.44, -8.131], [-4.794, -0.915, -8.116], [-4.792, -6.449, -8.066], [0.008, -3.671, -8.053], [-1.606, -0.929, -8.039], [-3.178, -5.52, -7.489], [-4.756, -2.761, -7.471], [-1.609, -8.269, -7.46], [-0.007, -5.523, -7.446], [-1.609, -2.777, -7.447], [-0.004, -0.007, -7.439], [-3.186, -5.52, -5.524], [-4.773, -2.758, -5.515], [-0.002, -5.521, -5.498], [-1.599, -2.765, -5.499], [-3.195, 0.006, -5.508], [0.0, -0.001, -5.495], [-4.779, -6.44, -4.872], [0.004, -3.678, -4.872], [-1.598, -6.439, -4.868], [-3.189, -3.686, -4.866], [-4.781, -0.92, -4.866], [-1.6, -0.919, -4.87], [-4.783, -6.443, -2.917], [0.0, -3.682, -2.917], [-1.594, -6.443, -2.917], [-3.188, -3.682, -2.917], [-4.783, -0.92, -2.917], [-1.594, -0.92, -2.917], [-3.188, -5.522, -2.277], [-4.783, -2.761, -2.277], [0.0, -5.522, -2.277], [-1.594, -2.761, -2.277], [-3.188, 0.0, -2.277], [0.0, 0.0, -2.277], [-3.188, -5.522, -0.32], [-4.783, -2.761, -0.32], [0.0, -5.522, -0.32], [-1.594, -2.761, -0.32], [-3.188, 0.0, -0.32], [0.0, 0.0, -0.32], [-4.783, -6.443, 0.32], [0.0, -3.682, 0.32], [-1.594, -6.443, 0.32], [-3.188, -3.682, 0.32], [-4.783, -0.92, 0.32], [-1.594, -0.92, 0.32], [-4.783, -6.443, 2.277], [0.0, -3.682, 2.277], [-1.594, -6.443, 2.277], [-3.188, -3.682, 2.277], [-4.783, -0.92, 2.277], [-1.594, -0.92, 2.277], [-3.188, -5.522, 2.917], [-4.783, -2.761, 2.917], [0.0, -5.522, 2.917], [-1.594, -2.761, 2.917], [-3.188, 0.0, 2.917], [0.0, 0.0, 2.917], [-3.19, -5.516, 4.871], [-4.778, -2.756, 4.87], [0.004, -5.518, 4.866], [-1.593, -2.759, 4.868], [-3.19, 0.005, 4.869], [0.006, 0.002, 4.866], [-4.782, -6.444, 5.508], [0.005, -3.676, 5.506], [-1.591, -6.434, 5.503], [-3.186, -3.676, 5.517], [-4.78, -0.919, 5.517], [-1.591, -0.915, 5.497], [0.009, -3.671, 7.454], [-1.59, -0.908, 7.438], [-4.791, -8.293, 8.108], [-3.191, -5.53, 8.087], [-4.785, -6.453, 7.461], [-4.784, -2.768, 8.119], [-1.587, -6.427, 7.449], [-3.181, -3.674, 7.476], [-1.574, -8.266, 8.088], [-4.777, -0.921, 7.48], [-1.574, -2.735, 8.103], [0.008, -5.506, 8.103], [-1.577, -8.231, 10.02], [-3.15, -3.685, 10.645], [0.003, -5.467, 10.044], [-1.58, -2.692, 10.029], [-4.73, -0.883, 10.65], [-1.624, -6.406, 10.73], [-4.804, -2.782, 10.112], [-3.227, -5.543, 10.034], [-1.68, -0.903, 10.875], [-6.402, -0.024, 10.08], [-0.069, -3.648, 10.878], [-4.81, -6.449, 10.758], [-4.097, -2.361, 12.795], [-2.021, -4.464, 12.885], [0.274, -0.203, 12.784], [-0.082, -6.42, 12.914], [-0.134, -2.667, 13.86], [-4.494, -4.741, 13.933], [-2.131, -0.575, 13.828], [-2.518, -6.773, 13.955], [-2.36, -2.719, 14.07], [-4.37, -0.652, 14.041], [-0.306, -4.779, 14.215], [1.662, -6.876, 14.155], [-2.224, -4.538, 15.439], [-4.21, -2.477, 15.381], [0.173, -0.44, 15.376], [-0.2, -6.669, 15.437], [-3.975, -6.171, 16.293], [-3.621, 0.038, 16.279], [0.401, -4.094, 16.266], [-1.619, -2.014, 16.243], [-1.385, -3.775, 17.575], [0.598, -5.855, 17.614], [-3.403, -1.726, 17.606], [-5.409, 0.346, 17.616], [-1.268, 0.236, 17.764], [0.744, -1.832, 17.731], [-1.657, -5.971, 17.762], [-3.634, -3.913, 17.75], [-4.133, -6.301, 19.049], [-3.76, -0.079, 19.044], [0.24, -4.213, 19.053], [-1.748, -2.162, 19.032], [-2.308, -4.639, 20.045], [-0.317, -6.715, 20.027], [-4.308, -2.594, 20.046], [0.063, -0.539, 20.019], [1.431, -7.099, 21.342], [-4.571, -0.843, 21.35], [-0.596, -5.026, 21.433], [-2.648, -2.947, 21.485], [-0.422, -2.881, 21.392], [-4.75, -4.948, 21.419], [-2.38, -0.783, 21.36], [-2.738, -6.966, 21.402]]}}, {"contact_face": "(001)", "contact_strains_percent": [4.6, -0.5], "area_angstrom2": 70.4, "formula": "B26Ga72N72Re70", "electron_barrier_eV": 1.41, "hole_barrier_eV": 1.74, "interface_energy_J_per_m2": 2.76, "rough_electron_barrier_at_the_opposite_face_eV": 0.83, "k_mesh": [4, 2, 1], "largest_force_eV_per_angstrom": 0.076, "relaxation_settled": true, "thickest_mixed_layer_angstrom": 0.0, "contact_atoms": 96, "contact_atoms_over_3.6_angstrom_from_the_semiconductors": 68, "structure_from_the_learned_potential": {"lattice_angstrom": [[-6.377, 0.0, 0.0], [3.188, -11.045, 0.0], [2.573, 0.334, 40.997]], "species": ["Re", "Re", "Re", "Re", "Re", "Re", "Re", "Re", "Re", "Re", "B", "B", "Re", "Re", "Re", "Re", "Re", "B", "B", "B", "N", "N", "N", "N", "N", "N", "N", "N", "Ga", "Ga", "Ga", "Ga", "Ga", "Ga", "Ga", "Ga", "N", "N", "N", "N", "N", "N", "N", "N", "Ga", "Ga", "Ga", "Ga", "Ga", "Ga", "Ga", "Ga", "N", "N", "N", "N", "N", "N", "N", "N", "Ga", "Ga", "Ga", "Ga", "Ga", "Ga", "Ga", "Ga", "N", "N", "N", "N", "N", "N", "N", "N", "Ga", "Ga", "Ga", "Ga", "Ga", "Ga", "Ga", "Ga", "N", "N", "N", "N", "N", "N", "N", "N", "Ga", "Ga", "Ga", "Ga", "Ga", "Ga", "Ga", "Ga", "N", "N", "N", "N", "N", "N", "N", "N", "Ga", "Ga", "Ga", "Ga", "Ga", "Ga", "Ga", "Ga", "N", "N", "N", "N", "N", "N", "N", "N", "Ga", "Ga", "Ga", "Ga", "Ga", "Ga", "Ga", "Ga", "N", "N", "N", "N", "N", "N", "N", "N", "Ga", "Ga", "Ga", "Ga", "Ga", "Ga", "Ga", "Ga", "N", "N", "N", "N", "N", "N", "N", "N", "Ga", "Ga", "Ga", "Ga", "Ga", "Ga", "Ga", "Ga", "B", "Re", "Re", "Re", "Re", "Re", "Re", "Re", "Re", "Re", "Re", "B", "B", "B", "B", "B", "Re", "Re", "Re", "Re", "Re", "Re", "Re", "Re", "Re", "Re", "B", "B", "B", "B", "B", "Re", "Re", "Re", "Re", "Re", "Re", "Re", "Re", "Re", "Re", "Re", "Re", "Re", "Re", "Re", "Re", "Re", "Re", "Re", "Re", "B", "B", "B", "B", "B", "Re", "Re", "Re", "Re", "Re", "Re", "Re", "Re", "Re", "Re", "B", "B", "B", "B", "B", "Re", "Re", "Re", "Re", "Re"], "cartesian_positions_angstrom": [[-1.05, -5.232, -14.974], [0.956, -7.388, -14.948], [-4.685, -0.695, -14.912], [-3.455, -9.618, -14.888], [-2.807, -2.939, -14.846], [-5.052, -4.473, -13.832], [-0.205, -2.264, -13.798], [-2.146, -0.374, -13.78], [-2.672, -7.309, -13.766], [-0.761, -9.283, -13.684], [1.828, -6.555, -13.045], [-0.799, -4.227, -13.02], [-6.09, 0.006, -12.721], [1.581, -8.755, -12.719], [-2.847, -4.969, -12.755], [-0.303, -6.405, -12.733], [-4.179, -2.245, -12.696], [-0.429, -11.014, -12.174], [-1.759, -2.999, -12.206], [-1.663, -8.183, -12.055], [-1.589, -2.735, -10.735], [-0.084, -11.013, -10.696], [-4.724, -2.715, -10.717], [0.015, -5.638, -10.736], [-3.133, -5.424, -10.742], [-6.354, -0.008, -10.687], [1.616, -8.368, -10.69], [-1.65, -8.272, -10.596], [0.059, -3.729, -10.185], [1.651, -6.462, -10.151], [-1.614, -0.893, -10.126], [-0.014, -9.186, -10.013], [-1.606, -6.389, -10.006], [-3.211, -9.252, -9.981], [-3.184, -3.647, -9.996], [-4.817, -0.937, -9.969], [0.016, -3.688, -8.191], [-1.604, -0.915, -8.158], [1.623, -6.445, -8.159], [-0.004, -9.201, -8.086], [-3.181, -3.676, -8.077], [-1.594, -6.439, -8.081], [-3.19, -9.213, -8.063], [-4.792, -0.922, -8.054], [0.026, -5.518, -7.492], [-1.567, -2.76, -7.486], [1.593, -8.265, -7.452], [-4.792, -2.774, -7.451], [-3.19, -5.524, -7.446], [-3.183, -0.003, -7.445], [-0.021, -0.009, -7.434], [-1.596, -8.279, -7.433], [-1.594, -8.284, -5.499], [-3.188, -5.522, -5.507], [-4.785, -2.766, -5.511], [1.592, -8.277, -5.511], [0.008, -5.519, -5.535], [-1.584, -2.761, -5.534], [0.004, -11.048, -5.508], [-0.007, -0.002, -5.501], [-3.192, -9.202, -4.861], [1.594, -6.438, -4.862], [0.002, -3.685, -4.865], [0.003, -9.204, -4.861], [-1.586, -6.438, -4.867], [-3.182, -3.679, -4.87], [-4.784, -0.923, -4.864], [-1.595, -0.927, -4.859], [-3.188, -9.204, -2.917], [1.594, -6.443, -2.917], [0.0, -3.682, -2.917], [0.0, -9.204, -2.917], [-1.594, -6.443, -2.917], [-3.188, -3.682, -2.917], [-4.783, -0.92, -2.917], [-1.594, -0.92, -2.917], [-1.594, -8.284, -2.277], [-3.188, -5.522, -2.277], [-4.783, -2.761, -2.277], [1.594, -8.284, -2.277], [0.0, -5.522, -2.277], [-1.594, -2.761, -2.277], [0.0, -11.045, -2.277], [0.0, 0.0, -2.277], [-1.594, -8.284, -0.32], [-3.188, -5.522, -0.32], [-4.783, -2.761, -0.32], [1.594, -8.284, -0.32], [0.0, -5.522, -0.32], [-1.594, -2.761, -0.32], [0.0, -11.045, -0.32], [0.0, 0.0, -0.32], [-3.188, -9.204, 0.32], [1.594, -6.443, 0.32], [0.0, -3.682, 0.32], [0.0, -9.204, 0.32], [-1.594, -6.443, 0.32], [-3.188, -3.682, 0.32], [-4.783, -0.92, 0.32], [-1.594, -0.92, 0.32], [-3.188, -9.204, 2.277], [1.594, -6.443, 2.277], [0.0, -3.682, 2.277], [0.0, -9.204, 2.277], [-1.594, -6.443, 2.277], [-3.188, -3.682, 2.277], [-4.783, -0.92, 2.277], [-1.594, -0.92, 2.277], [-1.594, -8.284, 2.917], [-3.188, -5.522, 2.917], [-4.783, -2.761, 2.917], [1.594, -8.284, 2.917], [0.0, -5.522, 2.917], [-1.594, -2.761, 2.917], [0.0, -11.045, 2.917], [0.0, 0.0, 2.917], [-1.596, -8.278, 4.877], [-3.188, -5.521, 4.881], [-4.782, -2.766, 4.874], [1.594, -8.283, 4.871], [-0.001, -5.526, 4.879], [-1.596, -2.767, 4.882], [-0.004, -11.044, 4.88], [-0.002, -0.0, 4.87], [-3.19, -9.204, 5.493], [1.596, -6.444, 5.504], [0.004, -3.686, 5.503], [-0.0, -9.196, 5.5], [-1.595, -6.438, 5.516], [-3.192, -3.683, 5.514], [-4.79, -0.926, 5.493], [-1.594, -0.922, 5.497], [-1.594, -0.924, 7.458], [0.01, -3.688, 7.464], [-3.191, -9.21, 7.453], [-4.802, -0.935, 7.455], [-0.001, -9.189, 7.463], [1.601, -6.447, 7.464], [-1.596, -6.43, 7.492], [-3.199, -3.681, 7.494], [-0.018, -11.046, 8.033], [-1.611, -8.285, 8.073], [-4.798, -2.759, 8.11], [-3.205, -5.525, 8.105], [3.187, -11.04, 8.079], [-1.579, -2.77, 8.078], [1.61, -8.281, 8.101], [0.024, -5.521, 8.11], [-3.231, 0.005, 9.96], [-1.568, -2.766, 10.025], [-1.648, -8.291, 10.05], [0.034, -5.526, 10.051], [1.621, -8.276, 10.053], [-3.193, -11.017, 10.061], [-3.255, -5.532, 10.117], [-4.814, -2.739, 10.137], [-0.03, -9.183, 10.61], [-1.634, -0.919, 10.593], [-1.596, -6.414, 10.623], [-3.164, -3.63, 10.655], [-4.772, -0.852, 10.741], [-3.199, -9.192, 10.857], [-0.069, -3.754, 10.862], [1.539, -6.496, 10.913], [-2.291, -0.58, 12.682], [-4.732, -2.812, 12.704], [-2.643, -5.058, 12.767], [-0.169, -0.544, 12.849], [1.141, -9.434, 12.911], [-0.677, -7.307, 12.873], [-4.05, -0.246, 13.814], [-2.206, -2.472, 13.799], [-0.25, -4.578, 13.798], [1.719, -6.793, 13.821], [-2.754, -9.061, 13.855], [-4.374, -4.536, 14.017], [-2.45, -6.816, 14.061], [0.054, -2.324, 14.094], [-0.555, -9.053, 14.17], [-1.794, -0.108, 14.272], [-4.419, -2.572, 15.345], [-2.523, -4.832, 15.355], [-0.566, -6.991, 15.382], [-6.297, -0.358, 15.416], [1.37, -9.143, 15.431], [1.213, -5.257, 16.137], [-0.723, -3.087, 16.13], [-3.204, -7.457, 16.178], [-2.62, -0.887, 16.174], [-1.303, -9.698, 16.192], [-1.383, -7.746, 17.486], [-3.333, -5.538, 17.469], [0.539, -9.951, 17.482], [-5.247, -3.326, 17.426], [-0.757, -1.126, 17.458], [-3.004, -3.284, 17.616], [-4.892, -1.07, 17.647], [-1.088, -5.474, 17.621], [2.774, -9.886, 17.657], [0.849, -7.664, 17.648], [1.364, -5.08, 18.837], [-0.54, -2.892, 18.824], [-3.078, -7.293, 18.864], [-2.432, -0.676, 18.85], [-1.151, -9.506, 18.864], [-0.489, -6.912, 19.923], [-2.405, -4.703, 19.915], [1.431, -9.128, 19.92], [-4.32, -2.494, 19.917], [0.156, -0.291, 19.929], [-2.494, -8.735, 21.144], [1.956, -6.519, 21.134], [-0.586, -10.935, 21.148], [0.043, -4.305, 21.142], [-1.863, -2.112, 21.134], [-4.099, -4.267, 21.286], [0.364, -2.056, 21.31], [-2.19, -6.48, 21.278], [1.651, -10.905, 21.296], [-0.256, -8.676, 21.305], [-0.359, -6.74, 22.596], [-2.264, -4.556, 22.593], [1.579, -8.978, 22.579], [-4.178, -2.331, 22.578], [0.297, -0.118, 22.593], [1.45, -5.02, 23.393], [-0.464, -2.823, 23.438], [-2.998, -7.229, 23.396], [-2.354, -0.61, 23.407], [-1.077, -9.428, 23.417], [-1.149, -7.467, 24.709], [-3.087, -5.278, 24.69], [0.784, -9.715, 24.671], [-4.983, -3.068, 24.667], [-0.489, -0.882, 24.692], [-2.758, -3.0, 24.848], [-4.636, -0.819, 24.874], [-0.875, -5.203, 24.929], [3.029, -9.645, 24.922], [1.074, -7.476, 24.866]]}, "structure_relaxed_in_r2scan": {"lattice_angstrom": [[-6.377, 0.0, 0.0], [3.188, -11.045, 0.0], [2.678, 0.401, 41.006]], "species": ["Re", "Re", "Re", "Re", "Re", "Re", "Re", "Re", "Re", "Re", "B", "B", "Re", "Re", "Re", "Re", "Re", "B", "B", "B", "N", "N", "N", "N", "N", "N", "N", "N", "Ga", "Ga", "Ga", "Ga", "Ga", "Ga", "Ga", "Ga", "N", "N", "N", "N", "N", "N", "N", "N", "Ga", "Ga", "Ga", "Ga", "Ga", "Ga", "Ga", "Ga", "N", "N", "N", "N", "N", "N", "N", "N", "Ga", "Ga", "Ga", "Ga", "Ga", "Ga", "Ga", "Ga", "N", "N", "N", "N", "N", "N", "N", "N", "Ga", "Ga", "Ga", "Ga", "Ga", "Ga", "Ga", "Ga", "N", "N", "N", "N", "N", "N", "N", "N", "Ga", "Ga", "Ga", "Ga", "Ga", "Ga", "Ga", "Ga", "N", "N", "N", "N", "N", "N", "N", "N", "Ga", "Ga", "Ga", "Ga", "Ga", "Ga", "Ga", "Ga", "N", "N", "N", "N", "N", "N", "N", "N", "Ga", "Ga", "Ga", "Ga", "Ga", "Ga", "Ga", "Ga", "N", "N", "N", "N", "N", "N", "N", "N", "Ga", "Ga", "Ga", "Ga", "Ga", "Ga", "Ga", "Ga", "N", "N", "N", "N", "N", "N", "N", "N", "Ga", "Ga", "Ga", "Ga", "Ga", "Ga", "Ga", "Ga", "B", "Re", "Re", "Re", "Re", "Re", "Re", "Re", "Re", "Re", "Re", "B", "B", "B", "B", "B", "Re", "Re", "Re", "Re", "Re", "Re", "Re", "Re", "Re", "Re", "B", "B", "B", "B", "B", "Re", "Re", "Re", "Re", "Re", "Re", "Re", "Re", "Re", "Re", "Re", "Re", "Re", "Re", "Re", "Re", "Re", "Re", "Re", "Re", "B", "B", "B", "B", "B", "Re", "Re", "Re", "Re", "Re", "Re", "Re", "Re", "Re", "Re", "B", "B", "B", "B", "B", "Re", "Re", "Re", "Re", "Re"], "cartesian_positions_angstrom": [[-1.048, -5.193, -15.014], [0.934, -7.373, -14.944], [-4.679, -0.739, -14.906], [-3.452, -9.629, -14.822], [-2.817, -2.943, -14.841], [-5.029, -4.555, -13.893], [-0.197, -2.337, -13.861], [-2.155, -0.396, -13.775], [-2.71, -7.3, -13.792], [-0.861, -9.295, -13.743], [1.794, -6.59, -12.976], [-0.831, -4.224, -13.006], [-6.088, -0.057, -12.745], [1.483, -8.783, -12.765], [-2.892, -4.985, -12.749], [-0.334, -6.374, -12.784], [-4.181, -2.238, -12.721], [-0.451, -11.057, -12.144], [-1.782, -2.948, -12.234], [-1.583, -8.185, -12.047], [-1.601, -2.729, -10.736], [-0.093, -11.011, -10.668], [-4.724, -2.707, -10.708], [-0.017, -5.631, -10.703], [-3.158, -5.433, -10.712], [-6.343, -0.005, -10.694], [1.593, -8.38, -10.706], [-1.649, -8.268, -10.595], [0.047, -3.719, -10.197], [1.619, -6.472, -10.152], [-1.615, -0.884, -10.137], [-0.024, -9.196, -10.0], [-1.624, -6.392, -9.992], [-3.226, -9.246, -10.003], [-3.192, -3.643, -10.0], [-4.827, -0.939, -9.963], [0.01, -3.686, -8.183], [-1.603, -0.914, -8.15], [1.614, -6.45, -8.146], [-0.006, -9.201, -8.067], [-3.184, -3.673, -8.066], [-1.602, -6.442, -8.059], [-3.194, -9.213, -8.064], [-4.792, -0.922, -8.033], [0.018, -5.518, -7.497], [-1.57, -2.759, -7.491], [1.594, -8.268, -7.453], [-4.796, -2.775, -7.455], [-3.198, -5.522, -7.45], [-3.183, -0.007, -7.446], [-0.022, -0.007, -7.441], [-1.603, -8.284, -7.435], [-1.596, -8.283, -5.493], [-3.191, -5.52, -5.502], [-4.787, -2.765, -5.505], [1.592, -8.277, -5.504], [0.005, -5.518, -5.53], [-1.586, -2.759, -5.527], [0.003, -11.046, -5.5], [-0.008, -0.0, -5.497], [-3.194, -9.202, -4.864], [1.592, -6.437, -4.866], [-0.001, -3.684, -4.87], [0.001, -9.203, -4.865], [-1.59, -6.436, -4.873], [-3.184, -3.677, -4.875], [-4.785, -0.922, -4.87], [-1.595, -0.926, -4.863], [-3.188, -9.204, -2.917], [1.594, -6.443, -2.917], [0.0, -3.682, -2.917], [0.0, -9.204, -2.917], [-1.594, -6.443, -2.917], [-3.188, -3.682, -2.917], [-4.783, -0.92, -2.917], [-1.594, -0.92, -2.917], [-1.594, -8.284, -2.277], [-3.188, -5.522, -2.277], [-4.783, -2.761, -2.277], [1.594, -8.284, -2.277], [0.0, -5.522, -2.277], [-1.594, -2.761, -2.277], [0.0, -11.045, -2.277], [0.0, 0.0, -2.277], [-1.594, -8.284, -0.32], [-3.188, -5.522, -0.32], [-4.783, -2.761, -0.32], [1.594, -8.284, -0.32], [0.0, -5.522, -0.32], [-1.594, -2.761, -0.32], [0.0, -11.045, -0.32], [0.0, 0.0, -0.32], [-3.188, -9.204, 0.32], [1.594, -6.443, 0.32], [0.0, -3.682, 0.32], [0.0, -9.204, 0.32], [-1.594, -6.443, 0.32], [-3.188, -3.682, 0.32], [-4.783, -0.92, 0.32], [-1.594, -0.92, 0.32], [-3.188, -9.204, 2.277], [1.594, -6.443, 2.277], [0.0, -3.682, 2.277], [0.0, -9.204, 2.277], [-1.594, -6.443, 2.277], [-3.188, -3.682, 2.277], [-4.783, -0.92, 2.277], [-1.594, -0.92, 2.277], [-1.594, -8.284, 2.917], [-3.188, -5.522, 2.917], [-4.783, -2.761, 2.917], [1.594, -8.284, 2.917], [0.0, -5.522, 2.917], [-1.594, -2.761, 2.917], [0.0, -11.045, 2.917], [0.0, 0.0, 2.917], [-1.6, -8.279, 4.868], [-3.192, -5.523, 4.869], [-4.784, -2.765, 4.864], [1.588, -8.284, 4.864], [-0.005, -5.525, 4.866], [-1.598, -2.764, 4.868], [-0.006, -11.044, 4.869], [-0.007, -0.0, 4.863], [-3.196, -9.203, 5.502], [1.589, -6.445, 5.508], [-0.001, -3.686, 5.505], [-0.006, -9.198, 5.511], [-1.598, -6.44, 5.522], [-3.192, -3.686, 5.513], [-4.792, -0.924, 5.497], [-1.6, -0.922, 5.508], [-1.606, -0.925, 7.46], [0.005, -3.689, 7.451], [-3.203, -9.207, 7.446], [-4.805, -0.93, 7.444], [-0.012, -9.193, 7.461], [1.585, -6.453, 7.451], [-1.601, -6.438, 7.48], [-3.195, -3.691, 7.47], [-0.029, -11.043, 8.068], [-1.621, -8.287, 8.107], [-4.793, -2.764, 8.097], [-3.216, -5.537, 8.109], [3.181, -11.037, 8.089], [-1.585, -2.779, 8.094], [1.594, -8.284, 8.125], [0.013, -5.522, 8.126], [-3.25, 0.005, 10.002], [-1.581, -2.778, 10.036], [-1.668, -8.288, 10.062], [0.009, -5.505, 10.059], [1.591, -8.27, 10.063], [-3.21, -11.017, 10.05], [-3.263, -5.544, 10.08], [-4.797, -2.752, 10.062], [-0.055, -9.174, 10.697], [-1.635, -0.924, 10.592], [-1.621, -6.403, 10.673], [-3.188, -3.671, 10.678], [-4.81, -0.905, 10.732], [-3.229, -9.19, 10.88], [-0.03, -3.709, 10.878], [1.524, -6.478, 10.912], [-2.244, -0.609, 12.688], [-4.679, -2.816, 12.856], [-2.634, -5.018, 12.895], [-0.124, -0.634, 12.935], [1.149, -9.47, 12.976], [-0.648, -7.302, 12.92], [-4.032, -0.272, 13.853], [-2.157, -2.49, 13.866], [-0.242, -4.641, 13.841], [1.702, -6.847, 13.849], [-2.779, -9.13, 13.848], [-4.411, -4.59, 14.112], [-2.458, -6.882, 14.078], [0.054, -2.388, 14.194], [-0.579, -9.072, 14.193], [-1.805, -0.143, 14.34], [-4.384, -2.574, 15.399], [-2.51, -4.84, 15.403], [-0.543, -6.996, 15.422], [-6.27, -0.391, 15.457], [1.384, -9.153, 15.452], [1.213, -5.312, 16.168], [-0.722, -3.174, 16.172], [-3.196, -7.513, 16.19], [-2.608, -0.929, 16.221], [-1.313, -9.766, 16.205], [-1.324, -7.763, 17.477], [-3.272, -5.537, 17.492], [0.588, -9.958, 17.474], [-5.184, -3.334, 17.433], [-0.704, -1.147, 17.465], [-2.939, -3.26, 17.701], [-4.835, -1.053, 17.726], [-1.032, -5.469, 17.696], [2.835, -9.883, 17.726], [0.911, -7.653, 17.717], [1.448, -5.068, 18.872], [-0.435, -2.875, 18.862], [-2.986, -7.297, 18.878], [-2.337, -0.653, 18.886], [-1.067, -9.487, 18.886], [-0.478, -6.889, 19.956], [-2.388, -4.692, 19.954], [1.448, -9.117, 19.944], [-4.294, -2.484, 19.958], [0.184, -0.274, 19.955], [-2.444, -8.742, 21.133], [2.006, -6.533, 21.116], [-0.531, -10.928, 21.148], [0.091, -4.309, 21.127], [-1.811, -2.118, 21.129], [-4.052, -4.244, 21.358], [0.413, -2.022, 21.375], [-2.147, -6.445, 21.36], [1.708, -10.872, 21.353], [-0.208, -8.635, 21.36], [-0.278, -6.672, 22.625], [-2.183, -4.476, 22.622], [1.672, -8.914, 22.606], [-4.092, -2.249, 22.61], [0.389, -0.048, 22.633], [1.516, -5.005, 23.385], [-0.394, -2.788, 23.428], [-2.93, -7.215, 23.408], [-2.271, -0.57, 23.401], [-0.988, -9.376, 23.439], [-1.076, -7.416, 24.711], [-3.017, -5.23, 24.643], [0.879, -9.682, 24.674], [-4.889, -3.004, 24.632], [-0.399, -0.847, 24.666], [-2.66, -2.893, 24.869], [-4.529, -0.713, 24.901], [-0.781, -5.137, 24.978], [3.128, -9.547, 24.948], [1.157, -7.425, 24.875]]}}, {"contact_face": "(001)", "contact_strains_percent": [2.4, -4.7], "area_angstrom2": 52.8, "formula": "B23Ga54N54Re51", "electron_barrier_eV": 0.23, "hole_barrier_eV": 2.92, "interface_energy_J_per_m2": 3.01, "rough_electron_barrier_at_the_opposite_face_eV": 0.36, "k_mesh": [6, 4, 1], "largest_force_eV_per_angstrom": 0.085, "relaxation_settled": true, "thickest_mixed_layer_angstrom": 0.0, "contact_atoms": 74, "contact_atoms_over_3.6_angstrom_from_the_semiconductors": 51, "structure_from_the_learned_potential": {"lattice_angstrom": [[0.0, 5.523, 0.0], [-9.565, 0.0, 0.0], [-3.055, 2.771, 40.554]], "species": ["Re", "Re", "Re", "Re", "Re", "Re", "Re", "Re", "B", "B", "Re", "Re", "Re", "B", "B", "B", "N", "N", "N", "N", "N", "N", "Ga", "Ga", "Ga", "Ga", "Ga", "Ga", "N", "N", "N", "N", "N", "N", "Ga", "Ga", "Ga", "Ga", "Ga", "Ga", "N", "N", "N", "N", "N", "N", "Ga", "Ga", "Ga", "Ga", "Ga", "Ga", "N", "N", "N", "N", "N", "N", "Ga", "Ga", "Ga", "Ga", "Ga", "Ga", "N", "N", "N", "N", "N", "N", "Ga", "Ga", "Ga", "Ga", "Ga", "Ga", "N", "N", "N", "N", "N", "N", "Ga", "Ga", "Ga", "Ga", "Ga", "Ga", "N", "N", "N", "N", "N", "N", "Ga", "Ga", "Ga", "Ga", "Ga", "Ga", "N", "N", "N", "N", "N", "Ga", "Ga", "Ga", "Ga", "Ga", "Ga", "N", "N", "N", "N", "N", "Ga", "Ga", "Ga", "Ga", "Ga", "Ga", "N", "N", "B", "B", "B", "B", "Re", "Re", "Re", "Re", "B", "B", "Re", "Re", "Re", "Re", "Re", "Re", "Re", "Re", "B", "B", "B", "B", "Re", "Re", "Re", "Re", "Re", "Re", "Re", "Re", "Re", "Re", "Re", "Re", "Re", "Re", "Re", "Re", "B", "B", "B", "B", "Re", "Re", "Re", "Re", "Re", "Re", "Re", "Re", "B", "B", "B", "B", "Re", "Re", "Re", "Re"], "cartesian_positions_angstrom": [[-2.608, 3.0, -14.91], [-7.409, 4.36, -15.002], [-7.407, 1.591, -14.975], [-2.595, 0.191, -14.797], [-0.094, 2.907, -14.014], [0.008, 0.29, -13.999], [-4.789, 1.552, -13.797], [-4.952, 4.39, -13.776], [-8.472, 4.341, -12.969], [-3.449, 3.239, -12.907], [-7.013, 2.842, -12.73], [-1.924, 1.856, -12.668], [-6.874, 0.209, -12.671], [-3.516, 0.104, -12.46], [-4.922, 2.85, -12.04], [-9.444, 0.089, -12.006], [-3.23, 0.032, -10.941], [-1.58, 2.665, -10.734], [-7.867, 2.76, -10.713], [-6.412, 0.052, -10.678], [0.007, 5.5, -10.606], [-4.772, 2.792, -10.564], [-1.672, 4.535, -10.176], [-4.812, 4.661, -10.074], [-9.492, 1.906, -10.07], [-3.184, 1.828, -10.021], [-7.924, 4.548, -9.998], [-6.369, 1.843, -9.948], [-1.622, 4.597, -8.206], [-4.777, 4.622, -8.127], [-9.544, 1.854, -8.127], [-3.184, 1.821, -8.107], [-7.967, 4.598, -8.075], [-6.368, 1.841, -8.033], [-0.02, 0.001, -7.494], [-1.584, 2.767, -7.482], [-4.768, 2.775, -7.445], [-3.182, 5.512, -7.452], [-6.372, 5.519, -7.421], [-7.97, 2.76, -7.414], [-6.374, -0.004, -5.492], [-7.974, 2.76, -5.489], [-3.183, -0.002, -5.518], [-4.773, 2.767, -5.51], [-0.01, -0.001, -5.541], [-1.591, 2.766, -5.537], [-7.979, 4.607, -4.861], [-0.006, 1.836, -4.865], [-4.777, 4.603, -4.854], [-6.37, 1.844, -4.857], [-1.591, 4.6, -4.864], [-3.18, 1.843, -4.866], [-7.971, 4.602, -2.917], [0.0, 1.841, -2.917], [-4.783, 4.602, -2.917], [-6.377, 1.841, -2.917], [-1.594, 4.602, -2.917], [-3.188, 1.841, -2.917], [-6.377, 0.0, -2.277], [-7.971, 2.761, -2.277], [-3.188, 0.0, -2.277], [-4.783, 2.761, -2.277], [0.0, 0.0, -2.277], [-1.594, 2.761, -2.277], [-6.377, 0.0, -0.32], [-7.971, 2.761, -0.32], [-3.188, 0.0, -0.32], [-4.783, 2.761, -0.32], [0.0, 0.0, -0.32], [-1.594, 2.761, -0.32], [-7.971, 4.602, 0.32], [0.0, 1.841, 0.32], [-4.783, 4.602, 0.32], [-6.377, 1.841, 0.32], [-1.594, 4.602, 0.32], [-3.188, 1.841, 0.32], [-7.971, 4.602, 2.277], [0.0, 1.841, 2.277], [-4.783, 4.602, 2.277], [-6.377, 1.841, 2.277], [-1.594, 4.602, 2.277], [-3.188, 1.841, 2.277], [-6.377, 0.0, 2.917], [-7.971, 2.761, 2.917], [-3.188, 0.0, 2.917], [-4.783, 2.761, 2.917], [0.0, 0.0, 2.917], [-1.594, 2.761, 2.917], [-6.378, -0.005, 4.874], [-7.976, 2.762, 4.91], [-3.187, -0.004, 4.878], [-4.782, 2.764, 4.881], [-0.004, -0.003, 4.882], [-1.595, 2.765, 4.883], [-7.971, 4.625, 5.49], [-0.024, 1.828, 5.487], [-4.78, 4.609, 5.512], [-6.359, 1.827, 5.474], [-1.598, 4.603, 5.52], [-3.187, 1.835, 5.502], [-4.797, 4.628, 7.466], [-6.381, 1.816, 7.467], [-1.581, 4.61, 7.484], [-3.186, 1.839, 7.452], [-9.574, 1.819, 7.501], [-9.566, 5.505, 8.169], [-7.971, 2.751, 7.793], [-4.783, 2.778, 8.058], [-3.189, 0.003, 8.115], [-1.613, 2.77, 8.106], [-6.377, -0.008, 8.177], [-7.974, 4.607, 7.499], [-4.803, 2.789, 9.954], [-1.609, 2.767, 10.043], [-3.174, 0.001, 10.07], [-6.409, -0.002, 10.115], [-7.941, 4.722, 11.006], [-3.265, 1.847, 10.661], [-4.783, 4.595, 10.763], [-1.594, 4.593, 10.794], [-0.147, 1.78, 10.879], [-6.164, 1.78, 10.91], [-9.52, -0.023, 10.138], [-7.92, 2.714, 10.91], [-8.157, 2.841, 12.409], [-3.141, 2.986, 12.649], [-2.471, 4.476, 13.063], [-2.459, 1.51, 13.144], [-0.676, 0.21, 13.186], [-4.81, 1.602, 13.236], [-4.788, 4.375, 13.308], [-0.759, 2.981, 13.197], [-6.462, 2.973, 13.35], [-6.47, 0.27, 13.315], [-7.939, 4.425, 13.969], [-7.916, 1.632, 14.267], [-3.002, 0.211, 14.782], [-2.994, 2.988, 14.862], [-5.662, 2.968, 15.52], [-0.722, 1.602, 15.458], [-5.654, 0.236, 15.545], [-0.711, 4.378, 15.46], [-6.61, 4.366, 16.973], [-6.627, 1.604, 16.988], [-1.907, 0.216, 16.834], [-1.897, 2.992, 16.868], [-3.682, 4.372, 17.026], [-3.675, 1.603, 17.003], [-8.321, 0.218, 16.75], [-8.31, 2.995, 16.698], [-0.778, 4.372, 18.165], [-0.773, 1.601, 18.157], [-5.57, 0.228, 18.364], [-5.56, 2.984, 18.357], [-7.869, 4.367, 19.129], [-7.874, 1.609, 19.118], [-2.981, 0.225, 19.291], [-2.982, 2.986, 19.282], [-4.994, 4.362, 20.648], [-4.996, 1.61, 20.656], [-0.224, 0.225, 20.512], [-0.228, 2.988, 20.504], [-1.941, 4.368, 20.692], [-1.93, 1.604, 20.678], [-6.74, 0.225, 20.492], [-6.742, 2.984, 20.494], [-7.803, 4.367, 21.884], [-7.802, 1.606, 21.895], [-3.068, 0.237, 22.018], [-3.056, 2.978, 22.019], [-0.713, 4.37, 22.845], [-0.708, 1.603, 22.836], [-5.619, 0.219, 22.91], [-5.603, 2.994, 22.943], [-6.662, 4.34, 24.369], [-6.698, 1.624, 24.265], [-1.923, 0.231, 24.136], [-1.93, 2.976, 24.131], [-3.666, 4.373, 24.286], [-3.678, 1.6, 24.372], [-8.377, 0.227, 24.32], [-8.394, 2.986, 24.28]]}, "structure_relaxed_in_r2scan": {"lattice_angstrom": [[0.0, 5.523, 0.0], [-9.565, 0.0, 0.0], [-3.514, 2.46, 40.686]], "species": ["Re", "Re", "Re", "Re", "Re", "Re", "Re", "Re", "B", "B", "Re", "Re", "Re", "B", "B", "B", "N", "N", "N", "N", "N", "N", "Ga", "Ga", "Ga", "Ga", "Ga", "Ga", "N", "N", "N", "N", "N", "N", "Ga", "Ga", "Ga", "Ga", "Ga", "Ga", "N", "N", "N", "N", "N", "N", "Ga", "Ga", "Ga", "Ga", "Ga", "Ga", "N", "N", "N", "N", "N", "N", "Ga", "Ga", "Ga", "Ga", "Ga", "Ga", "N", "N", "N", "N", "N", "N", "Ga", "Ga", "Ga", "Ga", "Ga", "Ga", "N", "N", "N", "N", "N", "N", "Ga", "Ga", "Ga", "Ga", "Ga", "Ga", "N", "N", "N", "N", "N", "N", "Ga", "Ga", "Ga", "Ga", "Ga", "Ga", "N", "N", "N", "N", "N", "Ga", "Ga", "Ga", "Ga", "Ga", "Ga", "N", "N", "N", "N", "N", "Ga", "Ga", "Ga", "Ga", "Ga", "Ga", "N", "N", "B", "B", "B", "B", "Re", "Re", "Re", "Re", "B", "B", "Re", "Re", "Re", "Re", "Re", "Re", "Re", "Re", "B", "B", "B", "B", "Re", "Re", "Re", "Re", "Re", "Re", "Re", "Re", "Re", "Re", "Re", "Re", "Re", "Re", "Re", "Re", "B", "B", "B", "B", "Re", "Re", "Re", "Re", "Re", "Re", "Re", "Re", "B", "B", "B", "B", "Re", "Re", "Re", "Re"], "cartesian_positions_angstrom": [[-2.578, 3.16, -15.116], [-7.294, 4.581, -15.053], [-7.29, 1.777, -15.074], [-2.506, 0.42, -15.104], [-0.038, 3.21, -14.008], [0.12, 0.512, -14.056], [-4.552, 1.622, -13.769], [-4.853, 4.43, -13.823], [-8.258, 4.616, -13.011], [-3.33, 3.331, -12.975], [-6.97, 2.946, -12.837], [-1.718, 2.036, -12.812], [-6.552, 0.342, -12.621], [-3.77, 0.145, -12.314], [-4.992, 2.852, -12.009], [-9.458, 0.055, -12.079], [-3.292, 0.034, -10.882], [-1.575, 2.663, -10.759], [-7.864, 2.776, -10.701], [-6.407, 0.063, -10.593], [-0.018, 5.493, -10.659], [-4.749, 2.811, -10.548], [-1.68, 4.533, -10.219], [-4.824, 4.653, -10.002], [-9.484, 1.897, -10.116], [-3.162, 1.836, -10.051], [-7.948, 4.56, -10.029], [-6.374, 1.881, -9.944], [-1.622, 4.6, -8.212], [-4.782, 4.616, -8.063], [-9.546, 1.85, -8.137], [-3.179, 1.826, -8.1], [-7.978, 4.601, -8.071], [-6.366, 1.847, -8.007], [-0.025, 0.003, -7.511], [-1.581, 2.768, -7.506], [-4.762, 2.764, -7.438], [-3.174, 5.517, -7.459], [-6.387, 5.523, -7.424], [-7.977, 2.764, -7.433], [-6.379, -0.004, -5.48], [-7.977, 2.761, -5.487], [-3.181, -0.0, -5.509], [-4.771, 2.763, -5.49], [-0.012, 0.001, -5.537], [-1.59, 2.768, -5.537], [-7.984, 4.606, -4.871], [-0.007, 1.838, -4.877], [-4.778, 4.604, -4.864], [-6.375, 1.844, -4.867], [-1.591, 4.6, -4.874], [-3.176, 1.843, -4.873], [-7.971, 4.602, -2.917], [0.0, 1.841, -2.917], [-4.783, 4.602, -2.917], [-6.377, 1.841, -2.917], [-1.594, 4.602, -2.917], [-3.188, 1.841, -2.917], [-6.377, 0.0, -2.277], [-7.971, 2.761, -2.277], [-3.188, 0.0, -2.277], [-4.783, 2.761, -2.277], [0.0, 0.0, -2.277], [-1.594, 2.761, -2.277], [-6.377, 0.0, -0.32], [-7.971, 2.761, -0.32], [-3.188, 0.0, -0.32], [-4.783, 2.761, -0.32], [0.0, 0.0, -0.32], [-1.594, 2.761, -0.32], [-7.971, 4.602, 0.32], [0.0, 1.841, 0.32], [-4.783, 4.602, 0.32], [-6.377, 1.841, 0.32], [-1.594, 4.602, 0.32], [-3.188, 1.841, 0.32], [-7.971, 4.602, 2.277], [0.0, 1.841, 2.277], [-4.783, 4.602, 2.277], [-6.377, 1.841, 2.277], [-1.594, 4.602, 2.277], [-3.188, 1.841, 2.277], [-6.377, 0.0, 2.917], [-7.971, 2.761, 2.917], [-3.188, 0.0, 2.917], [-4.783, 2.761, 2.917], [0.0, 0.0, 2.917], [-1.594, 2.761, 2.917], [-6.373, -0.002, 4.862], [-7.97, 2.762, 4.889], [-3.187, -0.002, 4.865], [-4.778, 2.764, 4.872], [-0.002, -0.003, 4.871], [-1.595, 2.764, 4.864], [-7.965, 4.625, 5.495], [-0.023, 1.834, 5.491], [-4.778, 4.61, 5.529], [-6.354, 1.827, 5.491], [-1.602, 4.6, 5.528], [-3.182, 1.836, 5.522], [-4.795, 4.626, 7.464], [-6.373, 1.816, 7.465], [-1.588, 4.604, 7.467], [-3.174, 1.842, 7.452], [-9.571, 1.83, 7.47], [-9.568, 5.507, 8.143], [-7.965, 2.75, 7.803], [-4.77, 2.778, 8.099], [-3.188, 0.004, 8.148], [-1.602, 2.773, 8.157], [-6.372, -0.01, 8.217], [-7.96, 4.607, 7.475], [-4.778, 2.776, 9.971], [-1.566, 2.767, 10.078], [-3.179, 0.0, 10.07], [-6.409, -0.015, 10.14], [-7.983, 4.705, 10.971], [-3.227, 1.844, 10.703], [-4.782, 4.568, 10.833], [-1.585, 4.628, 10.823], [-0.127, 1.73, 10.952], [-6.098, 1.754, 11.016], [-9.518, -0.02, 10.054], [-7.888, 2.72, 11.061], [-8.104, 2.77, 12.571], [-3.059, 2.857, 12.685], [-2.358, 4.344, 13.056], [-2.29, 1.422, 13.192], [-0.59, 0.082, 13.155], [-4.796, 1.505, 13.299], [-4.69, 4.24, 13.353], [-0.621, 2.904, 13.319], [-6.458, 2.882, 13.419], [-6.379, 0.098, 13.465], [-7.873, 4.289, 14.297], [-7.838, 1.496, 14.406], [-2.948, 0.092, 14.759], [-2.894, 2.852, 14.876], [-5.61, 2.87, 15.531], [-0.64, 1.46, 15.528], [-5.572, 0.099, 15.59], [-0.64, 4.276, 15.562], [-6.545, 4.238, 17.062], [-6.54, 1.496, 17.047], [-1.819, 0.105, 16.944], [-1.79, 2.868, 16.942], [-3.54, 4.256, 17.038], [-3.534, 1.484, 17.03], [-8.21, 0.104, 16.874], [-8.201, 2.87, 16.774], [-0.643, 4.249, 18.214], [-0.641, 1.487, 18.202], [-5.43, 0.106, 18.349], [-5.42, 2.864, 18.34], [-7.687, 4.254, 19.325], [-7.689, 1.483, 19.328], [-2.888, 0.102, 19.373], [-2.882, 2.864, 19.368], [-4.991, 4.246, 20.577], [-5.0, 1.491, 20.573], [-0.227, 0.097, 20.554], [-0.21, 2.863, 20.526], [-1.941, 4.234, 20.835], [-1.937, 1.495, 20.837], [-6.762, 0.098, 20.8], [-6.75, 2.871, 20.814], [-8.027, 4.238, 22.068], [-8.017, 1.484, 22.063], [-3.182, 0.118, 22.075], [-3.204, 2.862, 22.079], [-0.861, 4.235, 22.905], [-0.841, 1.494, 22.904], [-5.661, 0.102, 22.873], [-5.662, 2.868, 22.895], [-6.946, 4.238, 24.12], [-6.96, 1.485, 24.101], [-2.133, 0.122, 24.148], [-2.183, 2.853, 24.137], [-3.894, 4.269, 24.386], [-3.906, 1.475, 24.434], [-8.674, 0.098, 24.472], [-8.669, 2.842, 24.506]]}}], "notes_on_the_results": {"notes": ["at electron barriers under 0.29 eV the Fermi level is inside r²SCAN's own conduction band, whose electrons may hold the barrier up", "the search could add or remove atoms at the chemical potentials given, as if from a reservoir, and the interface energy includes what that gained; had the two crystals been their only source, with pure elements left over, the same cells would give 3.08 J/m², or less if those elements reacted in turn"]}, "run_times": ["structure search with the learned potential PET-MAD, 3 runs (168 to 240 atoms): 856 to 1,603 s each on 16 vCPUs (AMD EPYC).", "r²SCAN relaxation in our DFT code, 3 runs (168 to 240 atoms): 295 to 1,073 s each on 16 vCPUs (AMD EPYC).", "r²SCAN single point in our DFT code (168 atoms): 973 s on 16 vCPUs (AMD EPYC).", "r²SCAN single point in our DFT code, 2 runs (182 to 240 atoms): 219 to 290 s each on 16 vCPUs (AMD EPYC)."]}